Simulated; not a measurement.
{"formula": "Ti4Mo5", "space_group": "C2/m", "property": "optical response and colour of a metal", "method": {"name": "r²SCAN", "program": "dft", "known_error": "In our tests on 21 metals, its reflectance near 633 nm missed the measured one by 4 percentage points in the median, but by 19 to 28 in copper, TiN and AuAl₂, and in an earlier test by 38 in VN."}, "notes": ["The spectrum is that of independent particles, without local fields or spin–orbit coupling. The free electrons' damping isn't calculated, but taken as 0.1 eV. The transitions between bands are smeared by 0.1 eV, and their lifetimes, which would smooth peaks and dips, are left out.", "A reflectance is a flat surface's at normal incidence, and the colour is that of its mirror reflection in daylight. They and ε are means over polarisations. The film is free-standing and has that mean ε, and the sunlight is AM1.5G. The sphere is far smaller than the wavelength, and a value for a range is a mean over photon energy.", "The lowest plasmon is taken as the first energy at which ε₁ rises through zero with an ε₂ under 2, or under 5 if that zero is sharp. The strongest peak of energy loss can lie far higher. Over 8 eV ε₁ often grazes zero, so the plasmon can be many eV wide, and another zero could have counted. Its energy hasn't been tested against measurement."], "values": {"unscreened_plasma_energy_of_free_electrons_eV": 3.77, "least_unscreened_plasma_energy_over_polarisations_eV": 3.52, "polarisation_of_plasmon_and_onset": "in the direction in which the crystal conducts best", "lowest_plasmon_eV": 10.68, "interband_onset_eV": null, "reflectance_percent": {"450 nm": 56, "550 nm": 57, "633 nm": 60, "650 nm": 60}, "permittivity_at_633_nm": {"ε1": -1.2, "ε2": 28}, "interband_ε2": {"0.5 eV": 130, "0.75 eV": 69, "1 eV": 45, "1.25 eV": 34, "1.5 eV": 31, "2 eV": 27, "3 eV": 22, "5 eV": 13}, "plasmonic_quality_−ε1/ε2_at_633_nm": 0.04, "colour_CIELAB": {"L*": 81, "a*": 1, "b*": 1, "C*": 2}, "sunlight_absorbed_by_an_opaque_piece_percent": 36, "daylight_through_a_10_nm_film_percent": 16, "width_of_hyperbolic_range_eV": 0.0, "absorption_of_a_small_sphere_in_water_um2_per_um3": {"400 to 700 nm": 10, "700 to 1350 nm": 4.1}, "mean_interband_ε2_from_800_to_2500_nm": 54}, "structure": {"cell": {"a": 9.587, "b": 4.45, "c": 8.243, "beta": 125.77}, "sites": [["Ti", "4i", 0.3224, 0, 0.3327], ["Ti", "4i", 0.4385, 0, 0.7766], ["Mo", "2a", 0, 0, 0], ["Mo", "4i", 0.0975, 0, 0.4394], ["Mo", "4i", 0.2153, 0, 0.8936]], "relaxed_in": "r²SCAN", "starting_structure": "a guess, made by putting other elements into another crystal's structure, and relaxing or resizing it with learned potentials"}, "ground_state": {"method": "r²SCAN", "program": "dft", "energy_above_hull_meV_per_atom": 7, "magnetic_order": "none"}, "notes_on_the_results": {"notes": ["The free electrons' plasma energy is 3.77 eV (4.2 at 23° from c, 3.6 at 59° from a and 3.5 along b). The plasmon is given for light polarised in the direction in which the crystal conducts best. That polarisation's ε₁ first rises through zero at 2.68 eV, but with an ε₂ of 22 that is too damped to count as a plasmon. The lowest zero that is sharp, or has little loss, is the plasmon at 10.68 eV.", "Up to 8 eV, the mean ε₂ of the transitions between bands has a local peak of 4.7 at 7.6 eV. For light polarised in the direction in which the crystal conducts best, the ε₂ of the transitions between bands is already over 1 at 0.3 eV, the lowest energy that is looked at, so no onset is given. A clear window, in which it stays under 1 just above the plasmon, is looked for only where the plasmon lies under 5 eV.", "At 633 nm, depending on the polarisation, the reflectance runs from 58 to 62%, a contrast of 4 points.", "The absorption of a small sphere of it in water has no strong, clear peak between 0.5 and 5 eV, but rises to 30 μm² per μm³ by 5 eV. The sphere's plasmon needs ε₁ near −3.5 and a small ε₂.", "From 2.00 eV to 2.67 eV, ε₁ is negative for one polarisation and positive for another, and that is the widest of several such stretches. But to count as hyperbolic it has to be larger in size than ε₂ in both, and no such range is 0.05 eV wide. Within that stretch it comes nearest at 2.14 eV, where ε is −2.2 + 26i at 9° from a and 2.0 + 25i along b."]}, "run_times": {"this_property": ["r²SCAN single point with independent-particle optics (9 atoms, 500 k-points, 250-point k-mesh for the optics, 150 bands, k·p interpolation between the k-points): 50 s on 16 vCPUs (AMD EPYC)."]}}